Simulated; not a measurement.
{"material": "amorphous SiO₂/largely crystalline HfO₂ with an oxide layer of 50% Y and 50% Zr", "family": "dipole layers between amorphous silica and largely crystalline hafnia", "design": {"dopant": "Y", "codopant": "Zr", "share": 50}, "added_cations_1e14_per_cm2": {"Y": 3.63, "Zr": 3.63}, "method": "Learned potentials made this structure. NEP89 quenched the two films, and PET-MAD relaxed them, and then, with every mass set to 25 u, melted the middle of the stack at 5000 K, held it at 3200 K for 4.5 ps, cooled it to 1400 K in 9 ps and then to 100 K, and relaxed it. r²SCAN at 500 eV (PAW, Γ point, dipole correction) then relaxed it for up to 12 steps, towards 0.12 eV/Å. Atoms tagged 0 stayed where the potentials put them, and those tagged 2 moved as one body. The undoped stacks' and crystalline oxides' values were calculated beforehand in the DFT code, with the same PAW files. A threshold shift is the vacuum step of a blank, which is the same stack with a layer of HfO₂, less this stack's.", "check_against_measurements": "This method missed its check: for six elements, differences between mean shifts were 0.32 V off, where 0.25 was allowed and predicting no change gives 0.44. That supports a large change's direction, and not its size. The other quantities are unchecked. Measured with Y alone, in other stacks: −0.14 V for 0.1 nm of its oxide, and −0.22 V for 0.7 nm (Zheng et al., IEEE Transactions on Electron Devices, 2022). No measured shift was compared for Zr.", "limits": "There is no silicon channel, gate metal or fixed charge, and the layer was put at the interface by hand. The potentials have no explicit long-range electrostatics. PET-MAD's energies favour large dipoles more than r²SCAN's do, so it probably exaggerates differences between layers. The slab's free faces can set its gap. The melt's height is fixed by an assumed volume for each oxide, which the added thickness mostly repeats.", "note": "This is one small glass. Its step scatters from glass to glass by 0.6 to 1.2 V, depending on the layer, so only the mean of many is a prediction. A state's shares are as the DFT code divides it among the atoms, and another division would give other shares.", "zero_of_the_shifts": "The blank only adds HfO₂ to HfO₂, which should shift nothing, yet its vacuum step lies 0.26 ± 0.05 V from that of the stack with no layer, for an unknown cause. So the zero of these shifts is unsure by about that much, and those from the blank were mostly more negative than the measured ones.", "threshold_shift_of_all_cells_V": {"mean": -0.286, "standard_error": 0.068, "cells": 128, "mean_from_the_stack_with_no_layer": -0.021}, "r2SCAN": {"vacuum_step_hafnia_less_silica_eV": -0.95, "slab_gap_eV": 4.04, "highest_filled_state_shares": {"O": 0.96, "Si": 0.0, "Hf": 0.04, "Y": 0.0, "Zr": 0.0}, "lowest_empty_state_shares": {"O": 0.46, "Si": 0.01, "Hf": 0.28, "Y": 0.06, "Zr": 0.19}, "threshold_shift_V": -0.066, "largest_force_left_eV_per_angstrom": 0.092, "dopants": {"Y": {"effective_coordination_number": 5.5, "oxygen_bond_angstrom": 2.292, "share_of_its_oxygens_on_Si": 0.26, "share_of_its_oxygens_on_Hf": 0.68}, "Zr": {"effective_coordination_number": 4.98, "oxygen_bond_angstrom": 2.064, "share_of_its_oxygens_on_Si": 0.52, "share_of_its_oxygens_on_Hf": 0.43}}, "Si_O_Si_bridges": 39, "oxygens_on_one_Si": 18, "O_O_bonds": 0}, "structure_from_the_learned_potentials": {"cell_angstrom": [10.5, 10.5, 29.0], "elements": "O Si O O O Si Si Si Si O O Si O O O O Si O O O O O O Si O Si O O O O O Si O O O O Si O O Si O O Si O Si Si O O O Si Si Si Si O Si Si O Si O O O Si Si O O O O O O O O O O Hf O O O Hf Hf Hf O O O Hf O O O O Hf Hf Hf Hf O Hf Hf O O O O O Hf Hf O O O Hf Hf Hf O O O O O O O Hf O O O O O O O Hf O O Hf Hf Hf O O Hf O O O O Hf O O O O O O Hf O Y O O O Y Zr Zr O O O O O Zr O Y O Y O Zr O O", "tags": "1001110111111100000110001101011101111010101110000101000111010000011100012222111221212111111121221122212122212222111211122112121221112211221122121111111111111111111111", "positions_angstrom": [[6.799, 0.148, 11.181], [4.524, 10.298, 5.682], [1.972, 4.996, 6.228], [3.213, 10.489, 9.576], [1.705, 4.625, 10.426], [4.068, 3.044, 14.742], [3.104, 3.962, 6.798], [8.084, 6.605, 11.029], [6.135, 9.123, 10.942], [0.919, 8.656, 10.069], [7.938, 6.495, 15.226], [1.07, 9.509, 11.456], [4.333, 0.968, 11.881], [7.276, 2.579, 9.869], [4.598, 0.019, 7.32], [3.506, 0.895, 5.018], [0.924, 6.164, 6.693], [7.426, 4.479, 6.075], [9.435, 8.549, 8.392], [8.154, 6.513, 12.667], [10.385, 9.872, 18.187], [1.912, 10.171, 6.623], [0.801, 6.593, 8.262], [9.848, 1.529, 6.026], [2.031, 8.664, 12.444], [5.399, 10.034, 16.99], [3.828, 8.836, 5.458], [1.381, 3.296, 12.766], [4.62, 3.964, 6.131], [2.734, 5.661, 12.576], [4.307, 4.653, 10.782], [10.454, 7.612, 9.25], [3.237, 8.404, 7.976], [8.815, 1.802, 11.747], [8.682, 3.754, 13.523], [4.309, 3.84, 13.361], [3.18, 1.045, 10.788], [7.57, 10.186, 7.275], [7.16, 1.475, 13.714], [2.565, 8.672, 6.502], [10.136, 9.743, 12.134], [9.697, 3.078, 6.433], [8.584, 2.171, 13.31], [5.307, 8.94, 12.337], [4.291, 5.087, 12.345], [2.15, 1.126, 5.902], [9.974, 0.565, 7.339], [9.91, 5.659, 6.309], [6.497, 2.114, 6.662], [3.121, 4.071, 9.812], [7.138, 0.727, 6.092], [7.884, 1.241, 10.568], [8.919, 4.444, 6.781], [8.658, 4.427, 8.399], [4.135, 9.626, 8.605], [7.345, 4.119, 9.314], [5.355, 9.102, 9.524], [1.409, 4.696, 12.02], [6.092, 4.233, 8.277], [1.745, 0.562, 11.52], [2.488, 2.455, 6.797], [8.942, 10.105, 8.157], [6.124, 3.7, 6.734], [1.508, 7.546, 6.019], [8.492, 1.073, 5.247], [7.354, 5.247, 10.476], [8.757, 0.344, 9.568], [9.506, 6.768, 10.263], [3.309, 4.565, 8.263], [6.03, 0.002, 5.146], [0.724, 1.404, 5.169], [3.084, 2.472, 10.022], [3.586, 2.709, 22.164], [5.336, 3.826, 22.445], [0.089, 5.236, 21.963], [5.329, 5.197, 23.914], [1.647, 0.562, 16.035], [3.745, 7.111, 16.799], [7.061, 5.127, 19.869], [7.089, 1.243, 23.554], [7.087, 10.486, 21.972], [9.707, 1.694, 19.368], [1.835, 10.447, 23.926], [5.83, 2.907, 17.478], [7.084, 7.96, 22.155], [5.334, 8.83, 20.303], [1.827, 3.805, 20.271], [8.991, 9.116, 20.304], [8.534, 5.959, 17.096], [3.433, 8.161, 19.618], [0.022, 3.508, 19.517], [9.394, 5.486, 14.055], [3.574, 5.237, 21.963], [2.644, 1.67, 17.462], [8.84, 3.825, 22.448], [8.833, 5.2, 23.915], [0.266, 5.768, 12.43], [2.624, 5.461, 17.398], [8.842, 10.447, 23.924], [5.337, 10.448, 23.928], [5.334, 9.078, 22.455], [3.455, 4.884, 19.523], [3.583, 10.485, 21.971], [10.386, 7.985, 14.29], [0.089, 2.71, 22.165], [3.58, 6.488, 23.548], [1.837, 3.827, 22.451], [0.384, 0.14, 19.87], [0.088, 10.487, 21.967], [0.082, 7.961, 22.158], [5.34, 2.39, 23.974], [1.829, 7.64, 23.978], [7.029, 4.586, 17.921], [0.762, 2.813, 17.554], [5.338, 4.188, 20.226], [3.588, 1.24, 23.554], [8.701, 4.097, 20.3], [9.873, 7.354, 17.314], [4.717, 1.0, 17.385], [1.839, 2.39, 23.982], [5.334, 7.637, 23.976], [7.324, 9.129, 13.735], [3.824, 3.255, 18.229], [7.081, 6.49, 23.544], [2.509, 7.756, 15.315], [7.079, 5.236, 21.959], [1.616, 7.167, 13.658], [8.834, 9.078, 22.451], [0.088, 1.239, 23.555], [0.905, 5.522, 14.8], [4.367, 8.917, 17.624], [7.177, 8.806, 19.527], [7.09, 2.711, 22.161], [8.83, 7.64, 23.975], [1.689, 9.042, 20.36], [9.798, 1.38, 14.112], [1.832, 9.078, 22.452], [3.582, 7.961, 22.164], [2.105, 8.042, 18.01], [9.477, 4.589, 16.027], [1.833, 5.198, 23.925], [8.838, 2.39, 23.981], [7.42, 1.876, 17.228], [0.082, 6.492, 23.548], [2.288, 6.514, 20.055], [1.621, 1.52, 13.916], [9.379, 9.946, 15.815], [2.566, 3.188, 15.489], [2.029, 0.986, 19.144], [9.4, 1.163, 17.095], [6.404, 7.316, 13.978], [5.565, 0.259, 13.455], [5.479, 9.922, 15.38], [5.376, 6.172, 12.707], [5.235, 6.906, 15.521], [6.796, 9.728, 17.839], [3.987, 1.465, 14.354], [1.081, 4.583, 16.539], [4.518, 6.538, 18.792], [0.747, 8.888, 16.413], [7.244, 7.967, 10.758], [0.352, 7.311, 19.373], [10.344, 5.168, 18.412], [9.183, 9.649, 13.908], [7.666, 6.9, 19.072], [5.272, 3.45, 15.714]]}, "structure_after_r2SCAN": {"cell_angstrom": [10.5, 10.5, 29.0], "elements": "O Si O O O Si Si Si Si O O Si O O O O Si O O O O O O Si O Si O O O O O Si O O O O Si O O Si O O Si O Si Si O O O Si Si Si Si O Si Si O Si O O O Si Si O O O O O O O O O O Hf O O O Hf Hf Hf O O O Hf O O O O Hf Hf Hf Hf O Hf Hf O O O O O Hf Hf O O O Hf Hf Hf O O O O O O O Hf O O O O O O O Hf O O Hf Hf Hf O O Hf O O O O Hf O O O O O O Hf O Y O O O Y Zr Zr O O O O O Zr O Y O Y O Zr O O", "tags": "1001110111111100000110001101011101111010101110000101000111010000011100012222111221212111111121221122212122212222111211122112121221112211221122121111111111111111111111", "positions_angstrom": [[6.811, 0.153, 11.168], [4.524, 10.298, 5.682], [1.972, 4.996, 6.228], [3.202, 10.501, 9.545], [1.715, 4.639, 10.396], [4.109, 3.063, 14.684], [3.104, 3.962, 6.798], [8.088, 6.612, 10.998], [6.146, 9.129, 10.922], [0.935, 8.672, 10.028], [7.967, 6.531, 15.166], [1.084, 9.54, 11.404], [4.339, 0.973, 11.837], [7.274, 2.58, 9.863], [4.598, 0.019, 7.32], [3.506, 0.895, 5.018], [0.924, 6.164, 6.693], [7.426, 4.479, 6.075], [9.435, 8.549, 8.392], [8.162, 6.533, 12.63], [10.414, 9.855, 18.089], [1.912, 10.171, 6.623], [0.801, 6.593, 8.262], [9.848, 1.529, 6.026], [2.061, 8.696, 12.376], [5.426, 10.044, 16.912], [3.828, 8.836, 5.458], [1.374, 3.311, 12.716], [4.62, 3.964, 6.131], [2.75, 5.663, 12.543], [4.324, 4.668, 10.744], [10.461, 7.618, 9.24], [3.237, 8.404, 7.976], [8.845, 1.806, 11.718], [8.7, 3.785, 13.456], [4.351, 3.847, 13.297], [3.185, 1.061, 10.752], [7.57, 10.186, 7.275], [7.196, 1.495, 13.679], [2.565, 8.672, 6.502], [10.153, 9.774, 12.075], [9.697, 3.078, 6.433], [8.617, 2.2, 13.276], [5.316, 8.948, 12.309], [4.31, 5.106, 12.301], [2.15, 1.126, 5.902], [9.974, 0.565, 7.339], [9.91, 5.659, 6.309], [6.497, 2.114, 6.662], [3.129, 4.081, 9.799], [7.138, 0.727, 6.092], [7.897, 1.247, 10.557], [8.919, 4.444, 6.781], [8.658, 4.427, 8.399], [4.135, 9.626, 8.605], [7.344, 4.119, 9.308], [5.361, 9.118, 9.51], [1.418, 4.715, 11.987], [6.092, 4.233, 8.277], [1.749, 0.591, 11.475], [2.488, 2.455, 6.797], [8.942, 10.105, 8.157], [6.124, 3.7, 6.734], [1.508, 7.546, 6.019], [8.492, 1.073, 5.247], [7.358, 5.25, 10.464], [8.762, 0.344, 9.562], [9.516, 6.776, 10.25], [3.309, 4.565, 8.263], [6.03, 0.002, 5.146], [0.724, 1.404, 5.169], [3.096, 2.484, 9.994], [3.622, 2.7, 22.044], [5.372, 3.817, 22.326], [0.125, 5.227, 21.844], [5.366, 5.188, 23.794], [1.675, 0.578, 15.94], [3.773, 7.126, 16.719], [7.091, 5.14, 19.762], [7.125, 1.234, 23.435], [7.123, 10.477, 21.853], [9.761, 1.7, 19.26], [1.871, 10.438, 23.807], [5.877, 2.913, 17.415], [7.12, 7.951, 22.036], [5.377, 8.83, 20.196], [1.87, 3.804, 20.163], [9.041, 9.114, 20.196], [8.547, 5.981, 17.013], [3.473, 8.169, 19.525], [0.06, 3.518, 19.43], [9.418, 5.509, 14.003], [3.61, 5.228, 21.844], [2.683, 1.688, 17.37], [8.876, 3.816, 22.328], [8.869, 5.19, 23.796], [0.279, 5.791, 12.382], [2.669, 5.468, 17.302], [8.878, 10.438, 23.805], [5.373, 10.439, 23.808], [5.37, 9.069, 22.336], [3.492, 4.888, 19.42], [3.619, 10.476, 21.852], [10.427, 8.029, 14.206], [0.125, 2.701, 22.046], [3.616, 6.479, 23.429], [1.873, 3.818, 22.332], [0.413, 0.132, 19.759], [0.124, 10.478, 21.848], [0.118, 7.952, 22.039], [5.376, 2.381, 23.855], [1.865, 7.631, 23.859], [7.072, 4.597, 17.824], [0.814, 2.835, 17.469], [5.38, 4.182, 20.11], [3.624, 1.231, 23.435], [8.726, 4.094, 20.187], [9.945, 7.327, 17.186], [4.764, 1.011, 17.303], [1.875, 2.38, 23.862], [5.37, 7.628, 23.857], [7.346, 9.15, 13.665], [3.855, 3.262, 18.13], [7.117, 6.481, 23.424], [2.56, 7.78, 15.223], [7.115, 5.227, 21.84], [1.645, 7.202, 13.592], [8.87, 9.069, 22.332], [0.124, 1.23, 23.436], [0.919, 5.575, 14.746], [4.392, 8.932, 17.54], [7.216, 8.827, 19.437], [7.126, 2.702, 22.041], [8.866, 7.631, 23.856], [1.722, 9.045, 20.243], [9.828, 1.416, 14.084], [1.868, 9.069, 22.332], [3.618, 7.952, 22.045], [2.148, 8.044, 17.912], [9.493, 4.597, 15.953], [1.869, 5.189, 23.806], [8.874, 2.381, 23.862], [7.47, 1.894, 17.148], [0.118, 6.483, 23.429], [2.322, 6.518, 19.954], [1.658, 1.533, 13.853], [9.405, 9.958, 15.74], [2.604, 3.214, 15.405], [2.064, 0.976, 19.026], [9.452, 1.188, 16.995], [6.428, 7.34, 13.925], [5.595, 0.281, 13.409], [5.496, 9.921, 15.303], [5.38, 6.204, 12.66], [5.286, 6.922, 15.473], [6.826, 9.729, 17.745], [4.033, 1.484, 14.308], [1.094, 4.623, 16.476], [4.563, 6.542, 18.703], [0.784, 8.9, 16.32], [7.24, 7.965, 10.712], [0.402, 7.325, 19.257], [10.394, 5.177, 18.334], [9.194, 9.677, 13.846], [7.695, 6.921, 18.964], [5.321, 3.467, 15.651]]}, "run_times": ["melt and quench of 2 cells with the learned potential PET-MAD, 64 runs (166 atoms): 2,063 to 6,118 s each on 4 vCPUs (AMD EPYC, Intel Xeon).", "r²SCAN relaxation, 128 runs (166 atoms): 125 to 1,102 s each on 16 vCPUs (AMD EPYC, Intel Xeon).", "HSE06 single point, 4 runs (166 atoms): 423 to 1,475 s each on 16 vCPUs (AMD EPYC, Intel Xeon)."]}